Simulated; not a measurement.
{"formula": "Rh3Bi2Se2", "space_group": "C2/m", "property": "electric field gradients and quadrupole couplings", "method": {"name": "r²SCAN", "program": "dft", "known_error": "In our tests on 74 crystals, 83 quadrupole couplings of various elements lay typically 10% from the measured ones, and within 25% four times in five, though small ones can be far off."}, "notes": ["The gradients are for atoms at rest. Vzz is the tensor's principal value of largest size. A coupling is the size of eQVzz/h, for the isotope's tabulated quadrupole moment Q (Stone, IAEA, INDC(NDS)-0833, 2021, and for Bi arXiv:2503.19488). A site's number counts its element's sites in the structure's order. The gradients are calculated with harder PAW data than usual, which can change the gradients at elements other than Bi by about a tenth.", "Spin–orbit coupling is left out, which can move the gradients at and beside Bi. In our tests it moved some heavy elements' by next to nothing, and Bi's in Bi₂Se₃ by over half."], "caution": "Some of these results are doubtful; see the notes after them.", "structure": {"cell": {"a": 11.469, "b": 8.406, "c": 8.357, "beta": 132.49}, "sites": [["Rh", "4e", 0.25, 0.25, 0], ["Rh", "4g", 0, 0.2376, 0], ["Rh", "4i", 0.255, 0, 0.7696], ["Bi", "4i", 0.0087, 0, 0.7617], ["Bi", "4i", 0.4848, 0, 0.213], ["Se", "8j", 0.2181, 0.2796, 0.683]], "relaxed_in": "r²SCAN", "starting_structure": "a calculated one from the Materials Cloud three-dimensional crystals database, as copied in the data set Massive Atomic Diversity"}, "values": {"sites": {"Rh1": {"Vzz_1e21_V_per_m2": -3.05, "asymmetry": 0.66}, "Rh2": {"Vzz_1e21_V_per_m2": -2.42, "asymmetry": 0.56}, "Rh3": {"Vzz_1e21_V_per_m2": 5.67, "asymmetry": 0.88}, "Bi1": {"Vzz_1e21_V_per_m2": 9.4, "asymmetry": 0.7, "Vzz_axis": "at 65° to its shortest bond (to Rh)", "isotope": "209Bi", "quadrupole_coupling_size_MHz": 95.9, "highest_NQR_line_MHz": 15.3}, "Bi2": {"Vzz_1e21_V_per_m2": -17.9, "asymmetry": 0.08, "Vzz_axis": "towards a neighbouring Rh", "isotope": "209Bi", "quadrupole_coupling_size_MHz": 183, "highest_NQR_line_MHz": 30.5}, "Se": {"Vzz_1e21_V_per_m2": 8.08, "asymmetry": 0.71}}}, "ground_state": {"method": "r²SCAN", "program": "dft", "energy_above_hull_meV_per_atom": 41, "magnetic_order": "none"}, "notes_on_the_results": {"notes": ["By Löwdin's projections, Bi1's p orbital along the axis of Vzz holds 0.96 electrons, and the two across it 0.96 each on average; Bi2's p orbital along the axis of Vzz holds 0.97 electrons, and the two across it 0.94 each on average. These counts move charge from anions to cations, so they compare only between sites with like neighbours, and to about 0.03 electron. In our tests an imbalance of under 0.2 electron followed the gradient poorly.", "At Rh1, Rh2, Rh3 and Se, a coarser mesh of k-points may change the gradient by up to a quarter, or by 0.04 × 10²¹ V/m² where it is small.", "Where the asymmetry is near 1, Vzz's sign and axis say little."]}, "run_times": {"this_property": ["r²SCAN single point with electric field gradients, 2 runs (14 atoms, 800 eV cutoff): 45 s (288 k-points) and 82 s (648 k-points) on 16 vCPUs (AMD EPYC).", "r²SCAN single point (14 atoms, 288 k-points): 26 s on 16 vCPUs (AMD EPYC).", "Together these used 41 vCPU-minutes."]}}